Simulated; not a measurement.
{"formula": "Ca4(CN2)N2", "space_group": "Pnma", "property": "phonon spectrum", "method": {"name": "harmonic phonons by finite displacements in r²SCAN", "program": "The DFT code for the forces and phonopy 4.13 for the interpolation, with our own scripts for the force constants and sums", "known_error": "In our tests of r²SCAN on insulators without moments, the highest optical frequency at Γ, without any longitudinal shift, was typically 1.3% from the measured one (91 crystals) and the entropy at 298 K 1.2% (62), with nine in ten within about 6 and 4%, but one soft polar mode was 30% too low."}, "notes": ["The force constants are from frozen waves at 8 distinct wavevectors, on a superlattice that is at least 7 Å across.", "The LO–TO splitting is from Born charges and ε∞ found by perturbation theory with r²SCAN.", "The optical frequencies at Γ are without the shift of the longitudinal modes.", "On a superlattice under 10 Å across the displacements may be off by 5% or more, since it has few of the long waves on which they rest.", "The sums over the modes are given whether or not the crystal survives to each temperature, and leave out anharmonicity and thermal expansion.", "An instability between the calculated wavevectors could be missed, as could a weak one to a uniform strain.", "The Debye temperature is that of a Debye spectrum with the same mean frequency, and can lie far from the usual one, which rests on the sound waves.", "The dispersion's lines are in the reciprocal axes of the conventional cell, and run from Γ up to the wave that doubles the primitive cell. A point with * is interpolated, which is least sure for the lowest branches, and can make a real mode imaginary. At ζ = 0 the longitudinal modes have their shift for that direction. On a superlattice under 10 Å across, a low mode with * can be off by half or more, as one was in our test of HfVGe. Only the lowest and the highest modes are listed, and … stands for the rest.", "Wavevectors q are in the reciprocal axes of the conventional cell.", "The remaining notes are on the crystal's structure and ground state.", "The gap in r²SCAN is typically 20 to 30% too narrow, by our tests."], "values": {"has_imaginary_modes": false, "highest_frequency_cm-1": 2088, "optical_frequencies_at_gamma_cm-1": [62, 67, 68, 73, 91, 94, 97, 104, 110, 115, 115, 118, 123, 128, 128, 132, 134, 135, 140, 144, 144, 144, 151, 153, 156, 158, 158, 160, 166, 172, 174, 176, 176, 178, 180, 182, 186, 187, 187, 191, 192, 196, 198, 207, 208, 211, 230, 231, 233, 234, 235, 251, 259, 270, 274, 283, 296, 299, 299, 301, 302, 314, 320, 321, 335, 335, 335, 336, 336, 345, 356, 358, 392, 393, 397, 397, 399, 408, 417, 430, 468, 469, 471, 479, 483, 492, 500, 525, 528, 651, 651, 651, 652, 671, 671, 673, 675, 1272, 1272, 1272, 1272, 2036, 2046, 2048, 2051], "highest_longitudinal_frequency_at_gamma_cm-1": 2088, "frequencies_at_zone_boundary_cm-1": {"q = (0, 0, 1/2)": [37, 37, 42, 42, 66, 66, 87, 87, 90, 90, 107, 107, 117, 117, 121, 121, 123, 123, 130, 130, 134, 134, 146, 146, 153, 153, 156, 156, 157, 157, 164, 164, 169, 169, 176, 176, 177, 177, 184, 184, 189, 189, 193, 193, 203, 203, 209, 209, 221, 221, 233, 233, 235, 235, 258, 258, 279, 279, 288, 288, 295, 295, 302, 302, 312, 312, 335, 335, 335, 335, 336, 336, 358, 358, 392, 392, 397, 397, 397, 397, 416, 416, 458, 458, 476, 476, 484, 484, 511, 511, 529, 529, 651, 651, 651, 651, 671, 671, 674, 674, 1272, 1272, 1272, 1272, 2040, 2040, 2059, 2059], "q = (1/2, 0, 0)": [43, 43, 49, 49, 81, 81, 84, 84, 101, 101, 112, 112, 119, 119, 119, 119, 120, 120, 127, 127, 138, 138, 138, 138, 144, 144, 156, 156, 161, 161, 167, 167, 169, 169, 175, 175, 177, 177, 182, 182, 188, 188, 190, 190, 193, 193, 204, 204, 225, 225, 231, 231, 241, 241, 257, 257, 279, 279, 296, 296, 298, 298, 304, 304, 313, 313, 327, 327, 335, 335, 335, 335, 354, 354, 392, 392, 396, 396, 397, 397, 415, 415, 457, 457, 475, 475, 489, 489, 503, 503, 543, 543, 651, 651, 652, 652, 671, 671, 674, 674, 1272, 1272, 1272, 1272, 2037, 2037, 2074, 2074], "q = (1/2, 0, 1/2)": [44, 44, 59, 59, 71, 71, 79, 79, 113, 113, 116, 116, 117, 117, 119, 119, 123, 123, 129, 129, 133, 133, 136, 136, 143, 143, 145, 145, 155, 155, 167, 167, 169, 169, 175, 175, 183, 183, 185, 185, 186, 186, 189, 189, 199, 199, 207, 207, 217, 217, 228, 228, 250, 250, 259, 259, 283, 283, 289, 289, 298, 298, 307, 307, 316, 316, 322, 322, 335, 335, 335, 335, 355, 355, 392, 392, 397, 397, 398, 398, 414, 414, 450, 450, 483, 483, 489, 489, 498, 498, 543, 543, 651, 651, 651, 651, 671, 671, 674, 674, 1272, 1272, 1272, 1272, 2037, 2037, 2072, 2072], "q = (0, 1/2, 0)": [101, 101, 118, 118, 149, 149, 152, 152, 157, 157, 158, 158, 163, 163, 169, 169, 175, 175, 178, 178, 179, 179, 184, 184, 189, 189, 193, 193, 195, 195, 202, 202, 202, 202, 203, 203, 214, 214, 222, 222, 227, 227, 237, 237, 247, 247, 249, 249, 260, 260, 260, 260, 272, 272, 277, 277, 282, 282, 283, 283, 289, 289, 302, 302, 310, 310, 316, 316, 339, 339, 347, 347, 356, 356, 359, 359, 367, 367, 368, 368, 380, 380, 381, 381, 486, 486, 495, 495, 502, 502, 504, 504, 664, 664, 664, 664, 670, 670, 670, 670, 1270, 1270, 1270, 1270, 1991, 1991, 1991, 1991], "q = (0, 1/2, 1/2)": [102, 102, 117, 117, 147, 147, 147, 147, 158, 158, 160, 160, 170, 170, 170, 170, 175, 175, 176, 176, 185, 185, 186, 186, 192, 192, 194, 194, 194, 194, 196, 196, 198, 198, 199, 199, 216, 216, 217, 217, 231, 231, 235, 235, 241, 241, 254, 254, 259, 259, 264, 264, 272, 272, 274, 274, 285, 285, 287, 287, 289, 289, 297, 297, 310, 310, 317, 317, 338, 338, 348, 348, 354, 354, 361, 361, 367, 367, 368, 368, 378, 378, 383, 383, 486, 486, 495, 495, 502, 502, 504, 504, 664, 664, 664, 664, 670, 670, 670, 670, 1270, 1270, 1270, 1270, 1991, 1991, 1991, 1991], "q = (1/2, 1/2, 1/2)": [105, 105, 105, 105, 150, 150, 150, 150, 161, 161, 161, 161, 172, 172, 172, 172, 177, 177, 177, 177, 181, 181, 181, 181, 188, 188, 188, 188, 198, 198, 198, 198, 201, 201, 201, 201, 221, 221, 221, 221, 233, 233, 233, 233, 239, 239, 239, 239, 257, 257, 257, 257, 274, 274, 274, 274, 288, 288, 288, 288, 298, 298, 298, 298, 312, 312, 312, 312, 344, 344, 344, 344, 357, 357, 357, 357, 367, 367, 367, 367, 381, 381, 381, 381, 490, 490, 490, 490, 503, 503, 503, 503, 664, 664, 664, 664, 670, 670, 670, 670, 1270, 1270, 1270, 1270, 1991, 1991, 1991, 1991], "q = (1/2, 1/2, 0)": [107, 107, 107, 107, 149, 149, 149, 149, 160, 160, 160, 160, 170, 170, 170, 170, 175, 175, 175, 175, 180, 180, 180, 180, 189, 189, 189, 189, 200, 200, 200, 200, 205, 205, 205, 205, 222, 222, 222, 222, 230, 230, 230, 230, 242, 242, 242, 242, 255, 255, 255, 255, 274, 274, 274, 274, 287, 287, 287, 287, 299, 299, 299, 299, 313, 313, 313, 313, 344, 344, 344, 344, 357, 357, 357, 357, 367, 367, 367, 367, 381, 381, 381, 381, 490, 490, 490, 490, 503, 503, 503, 503, 664, 664, 664, 664, 670, 670, 670, 670, 1270, 1270, 1270, 1270, 1991, 1991, 1991, 1991]}, "dispersion_cm-1": {"(ζ, 0, 0)": {"ζ = 0": [0, 0, 0, 62, 67, 68, 73, 91, 94, 97, 104, 110, 115, 115, 118, 123, 128, "…", 1272, 2036, 2046, 2048, 2088], "ζ = 1/4*": [22, 26, 54, 62, 65, 71, 73, 87, 91, 100, 106, 112, 114, 116, 122, "…", 1272, 2036, 2039, 2060, 2084], "ζ = 1/2": [43, 43, 49, 49, 81, 81, 84, 84, 101, 101, 112, 112, 119, 119, 119, 119, 120, 120, 127, 127, 138, 138, 139, 139, 144, 144, 156, 156, 161, 161, "…", 674, 674, 1272, 1272, 1272, 1272, 2037, 2037, 2074, 2074]}, "(0, ζ, 0)": {"ζ = 0": [0, 0, 0, 62, 67, 68, 73, 91, 94, 97, 104, 110, 115, 115, 118, 123, 128, "…", 1272, 2036, 2046, 2048, 2051], "ζ = 1/4*": [74, 89, 94, 94, 102, 103, 110, 115, 125, 135, 141, 143, 147, 150, 150, "…", 1271, 2013, 2016, 2016, 2016], "ζ = 1/2": [101, 101, 118, 118, 149, 149, 152, 152, 157, 157, 158, 158, 163, 163, 169, 169, 175, 175, 178, 178, 179, 179, 184, 184, 189, 189, 193, 193, 195, 195, "…", 670, 670, 1270, 1270, 1270, 1270, 1991, 1991, 1991, 1991]}, "(0, 0, ζ)": {"ζ = 0": [0, 0, 0, 62, 67, 73, 79, 91, 94, 97, 104, 110, 115, 115, 118, 123, 128, "…", 1272, 2036, 2048, 2051, 2063], "ζ = 1/4*": [19, 22, 33, 54, 61, 75, 83, 87, 91, 99, 106, 108, 112, 118, 120, "…", 1272, 2037, 2044, 2054, 2062], "ζ = 1/2": [37, 37, 42, 42, 66, 66, 87, 87, 90, 90, 107, 107, 117, 117, 121, 121, 123, 123, 130, 130, 134, 134, 146, 146, 153, 153, 156, 156, 157, 157, "…", 674, 674, 1272, 1272, 1272, 1272, 2040, 2040, 2059, 2059]}}, "density_of_states": {"bin_width_cm-1": 200, "percent_of_modes": [34, 40, 11, 7, 0, 0, 4, 0, 0, 1, 3]}, "mean_frequency_cm-1": 389, "mean_frequency_by_element_cm-1": {"Ca": 217, "C": 836, "N": 449}, "debye_temperature_of_the_mean_frequency_K": 746, "widest_gap_cm-1": 719, "branch_groups": [{"branches": 92, "range_cm-1": [0, 549], "kinetic_energy_percent": {"Ca": 52, "N": 44}}, {"branches": 8, "range_cm-1": [651, 675], "kinetic_energy_percent": {"C": 69, "N": 31}}, {"branches": 4, "range_cm-1": [1268, 1272], "kinetic_energy_percent": {"N": 100}}, {"branches": 4, "range_cm-1": [1991, 2088], "kinetic_energy_percent": {"C": 70, "N": 30}}], "zero_point_energy_meV_per_atom": 72.3, "vibrational_free_energy_meV_per_atom": {"50 K": 72, "100 K": 71, "200 K": 61, "298 K": 43, "600 K": -48, "1000 K": -222}, "vibrational_entropy_J_per_K_mol_atoms": {"50 K": 1.0, "100 K": 4.9, "200 K": 13.8, "298 K": 20.9, "600 K": 35.7, "1000 K": 47.6}, "isochoric_heat_capacity_J_per_K_mol_atoms": {"50 K": 2.8, "100 K": 9.0, "200 K": 16.3, "298 K": 19.4, "600 K": 22.6, "1000 K": 23.9}, "isochoric_specific_heat_at_298_K_J_per_g_K": 0.763, "mean_on_site_force_constant_N_per_m": {"Ca": 127, "C": 828, "N": 291}, "rms_displacement_along_one_axis_at_298_K_Å": {"Ca": 0.087, "C": 0.101, "N": 0.108}, "rms_displacement_along_one_axis_at_0_K_Å": {"Ca": 0.048, "C": 0.061, "N": 0.066}, "rms_displacement_by_axis_at_298_K_Å": {"Ca": {"a": 0.085, "b": 0.085, "c": 0.092}, "C": {"a": 0.098, "b": 0.102, "c": 0.102}, "N": {"a": 0.095, "b": 0.115, "c": 0.112}}}, "measured": ["The measured highest infrared-active phonon that isn't an LO mode is 1986 cm⁻¹, by infrared absorption, on a powder in a KBr pellet (Reckeweg and DiSalvo, Zeitschrift für Naturforschung B, 2008).", "A measured frequency includes anharmonicity, which a harmonic one leaves out, and a mode that the measurement doesn't see can lie higher.", "Measured: highest zone-centre phonon 1986 cm⁻¹ (powder, IR absorption)."], "structure": {"cell": {"a": 11.414, "b": 3.555, "c": 13.841}, "sites": [["Ca", "4c", 0.1133, 0.25, 0.1718], ["Ca", "4c", 0.1403, 0.25, 0.7605], ["Ca", "4c", 0.3764, 0.25, 0.8845], ["Ca", "4c", 0.3797, 0.25, 0.46], ["C", "4c", 0.3603, 0.25, 0.0873], ["N", "4c", 0.2332, 0.25, 0.3154], ["N", "4c", 0.2672, 0.25, 0.0423], ["N", "4c", 0.4543, 0.25, 0.1318], ["N", "4c", 0.5003, 0.25, 0.6167]], "relaxed_in": "r²SCAN", "starting_structure": "a calculated one from the Materials Project"}, "ground_state": {"method": "r²SCAN", "program": "dft", "energy_above_hull_meV_per_atom": 0, "magnetic_order": "none"}, "notes_on_the_results": {"notes": ["The zone's boundary is listed only where a wave doubles the cell. The softest mode there has 69% of its kinetic energy on Ca and 27% on N, and moves the atoms mostly along b."]}, "run_times": {"this_property": ["r²SCAN single point, 149 runs: from 19 s (36 atoms, 48 k-points) to 2.3 min (72 atoms, 24 k-points) on 16 vCPUs, summing to 2.1 h.", "r²SCAN DFPT permittivity and Born charges with their ground state (36 atoms, 28 k-points, further k-points of its own for the field's response): 58 s on 16 vCPUs (AMD EPYC).", "phonopy, phonon spectrum and thermal properties from given force constants (36 atoms): 16 s on 4 vCPUs (Intel Xeon).", "phonopy, phonon density of states from given force constants (36 atoms): 3 s on 4 vCPUs (Intel Xeon).", "phonopy, phonon dispersion from given force constants (36 atoms): 3 s on 4 vCPUs (Intel Xeon).", "Together these used 34 vCPU-hours."]}}